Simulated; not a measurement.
{"property": "capture of carriers at a defect's level", "host": "α-Al₂O₃", "formula": "Al2O3", "space_group": "R-3c", "defect": "N on a site of O next to Zr on a site of Al", "symbol": "N_O–Zr_Al", "level": "(+1/0)", "series": ["Capture at the levels of N_O–Zr_Al in α-Al₂O₃", "Capture at the (+1/0) level of N_O in α-Al₂O₃, alone and with a neighbouring defect", "Capture at the (+1/0) level of Zr_Al in α-Al₂O₃, alone and with a neighbouring defect"], "method": "Every value is calculated by DFT, and not measured, in our plane-wave PAW DFT code. Each is under its method's name: the screened hybrid HSE06; DD-r²SCAN, which is r²SCAN with a share of 1/ε∞ = 0.322 of unscreened exact exchange; the middle-range hybrid HISS; or plain r²SCAN, whose gap is too narrow. The cell has 190 sites, on r²SCAN's lattice, with one mean-value k-point and smooth cutoffs centred on 510 eV (HSE06 and HISS) and 540 eV (DD-r²SCAN and r²SCAN). Each charge's start came from a search of many sites, shapes and spins in r²SCAN and HSE06, on an earlier build. HSE06 relaxed those starts. To find two states that a downhill path joins, one charge's structure is then given the other charge and relaxed. Each method relaxed both states at those spins, and followed each along the line through the minima, with closed shells kept unpolarised. Lower electronic states were searched for at both minima's structures, and not at the other points. The points take a looser SCF tolerance than the default, which moved a test's energy by under 0.2 meV. Where the carrier leaves its orbital on the defect, the difference of the two curves is extended as a straight line. Levels have Kumagai and Oba's correction (Phys. Rev. B 89, 195205), and count from that method's own band edges. The ions beyond the cell are added, as a second vibration that a point charge displaces, to the relaxation energies, Huang–Rhys factors, light, barriers and cross-sections. Cross-sections follow Alkauskas, Yan and Van de Walle (Phys. Rev. B 90, 075202), on each method's anharmonic curves. All take HSE06's electron–phonon coupling with the bands within 26 meV of the edge, uncorrected for the cell's charge, and a point charge's Sommerfeld factor at HSE06's harmonic mean mass. That analysis is by our own code. There is no spin–orbit coupling, dispersion term, vibrational entropy or narrowing of the gap by vibrations.", "lab_check": {"result": "This kind missed most of the marks that were set before it was compared with measurements. Only its levels passed. The figures are HSE06's, mostly for Si, Ge and GaN, and no gate oxide or silicon nitride was checked.", "levels": "Passed in HSE06 and DD-r²SCAN, and missed in the other two. 55 of 57 were found, and missed by 0.13 eV on average (10% of the gap), and by up to 0.67. DD-r²SCAN's missed by 0.13, HISS's by 0.18 and r²SCAN's by 0.28. Differences within a host missed by 0.14 eV, which is 90% of their mean size, though those over 0.2 eV had the right sign in 93% of pairs. The only three in oxides (Ga₂O₃ and ZnO) were all about 0.4 eV too shallow (34 to 71% of their depth). HSE06's gaps of GaN and AlN are 8% too narrow, and the other hybrids' 5 to 16% too wide. Oxides' gaps may be further off.", "relaxation_energies": "Missed. 20 were too large by 0.17 eV on average (53% of the measured mean), as an offset and not a factor, and the other hybrids' were larger still. In GaN about 0.07 eV of that comes from how the measured ones are defined. Changes within a host were good to 28%, and those over 0.1 eV had the right sign in 96% of pairs. Ten phonon energies were 37% too low, largely as they leave out the ions beyond the cell.", "light": "Missed. All 16 energies were too low, by 0.45 eV on average (17%; DD-r²SCAN's missed by 12% and HISS's by 11%) and by up to 1.3 in ZnO, though changes over 0.2 eV within a host all had the right sign. Ten widths in GaN were within 11% on average, but their order was unreliable.", "cross_sections": "Missed badly. 30 of 44 got a value. The 16 that release under three times their relaxation energy were off by a median factor of 10, and by up to 10⁵. The other 14 were off by a median factor of about 6,000, and by up to 10¹⁰ or more, nearly all too low, as were all 7 at attractive centres.", "barriers": "Missed. The cross-sections' own had a value for only 11, which missed by 0.02 eV on average, or as much as their size. Of the 16 classical barriers on the curves, 8 were under 0.1 eV, and the rest were 0.12 to 2.3 eV. So a high barrier or a small cross-section here doesn't show that the real capture is slow."}, "known_error": "A random sample, of 69 levels of 25 defects, was repeated in HSE06 in a cell about twice as large, at one k-point. In gaps over 2 eV the levels moved by 0.3% of the gap on average, the relaxation energies by 1.5% of their mean and the barriers by 5% of theirs. In narrower gaps those were 1.3%, 7% and 27%, the last mostly in a few cases. Cross-sections typically moved under twofold, but at worst by over 10⁵ (in Ge). By the later, fuller set of those repeats, about one in nine distances between the minima, and one in seven Huang–Rhys factors, moved by 10% or more. Searching 26 crossings in all coordinates changed their barriers by about 20% of their mean, and lowered 5 by over 0.1 eV. In a small cell, VASP's HSE06 repeated 172 sums of the two relaxation energies to 0.3% of their mean in the wider gaps, and to 0.5% in the narrower. In one more it ended in another electronic state, and was 55% higher. A barrier that rests on an extended curve is rough. Searching 61 defects again, with three times the random moves, found a lower state at 7 of their 183 stable charges (4%).", "definitions": "Q is the mass-weighted distance along the straight line from the higher charge's minimum (x = 0) to the lower's (x = 1). A charge's relaxation energy is its energy at the other's structure above its own minimum. Its phonon energy is from the cell's curvature along Q about that minimum, and its Huang–Rhys factor counts the phonons in its relaxation. A barrier on the curves is the least classical energy at which the two states meet, with the carrier at its band's edge. Tunnelling or a crossing off the line can make a real activation energy far lower, and a repulsive centre's field adds to it. Marcus's is (released − λ)²/4λ, for the mean relaxation energy λ, where the two are within twofold. A capture is inverted if it releases more than the final charge's relaxation energy. Light's energies are vertical ones, between the level and that band's edge. They're given where they lie in the gap and both charges keep the carrier on the defect, and don't show that it glows. A width is at half height, for a Gaussian. It takes one vibration along the line for all those in the cell, and so is narrower than they would give wherever soft and stiff ones both take part. A cross-section is for direct capture by many phonons alone, into one final structure, and is the coefficient over √(3kT/m), with the density-of-states mass. It leaves out capture through excited or hydrogen-like states, other vibrations, Auger capture and light, so a real one can be far larger. The carrier is taken to be in its band, though many oxides trap holes by themselves. A host's atom between the sites, with an empty site beside it, has sometimes just swung aside by about 1 Å, with its bonds whole. A small v is a vacancy.", "notes_with_values_in_HSE06_unless_they_name_another_method": ["Some of these results are doubtful; see the notes after them."], "band_gap_eV": {"HSE06": 8.11, "DD-r²SCAN": 10.15, "HISS": 9.45, "r²SCAN": 7.15}, "level_above_valence_band_eV": {"HSE06": 2.15, "DD-r²SCAN": 3.31, "HISS": 2.82, "r²SCAN": 1.45}, "distance_between_the_minima_u½Å": {"HSE06": 1.67, "DD-r²SCAN": 1.75, "HISS": 1.74, "r²SCAN": 1.61}, "longest_move_of_an_atom_Å": {"HSE06": 0.12, "DD-r²SCAN": 0.12, "HISS": 0.12, "r²SCAN": 0.11}, "part_of_each_relaxation_energy_from_ions_beyond_the_cell_eV": 0.39, "states": [{"charge": 1, "net_spin_μB": 1, "structure_in_HSE06": "One N lies on a 4-fold site of O, with 3 Al at 1.91 to 2.05 Å and 1 Zr at 2.18 Å. One Zr lies on a 6-fold site of Al, with 5 O at 1.97 to 2.17 Å and 1 N at 2.18 Å. Those two atoms are 2.18 Å apart.", "relaxation_energy_eV": {"HSE06": 1.32, "DD-r²SCAN": 1.46, "HISS": 1.47, "r²SCAN": 1.19}, "phonon_energy_meV": {"HSE06": 53, "DD-r²SCAN": 53, "HISS": 54, "r²SCAN": 52}, "Huang_Rhys_factor": {"HSE06": 21.0, "DD-r²SCAN": 24.0, "HISS": 23.0, "r²SCAN": 19.0}}, {"charge": 0, "net_spin_μB": 0, "structure_in_HSE06": "One N lies on a 4-fold site of O, with 3 Al at 1.85 to 1.95 Å and 1 Zr at 2.01 Å. One Zr lies on a 6-fold site of Al, with 5 O at 1.98 to 2.17 Å and 1 N at 2.01 Å. Those two atoms are 2.01 Å apart.", "relaxation_energy_eV": {"HSE06": 1.44, "DD-r²SCAN": 1.53, "HISS": 1.54, "r²SCAN": 1.36}, "phonon_energy_meV": {"HSE06": 58, "DD-r²SCAN": 58, "HISS": 58, "r²SCAN": 57}, "Huang_Rhys_factor": {"HSE06": 22.0, "DD-r²SCAN": 23.0, "HISS": 23.0, "r²SCAN": 20.0}}], "electron_capture": {"reaction": "N_O–Zr_Al(+1) + e⁻ → N_O–Zr_Al(0)", "centre": "attractive", "energy_released_eV": {"HSE06": 5.96, "DD-r²SCAN": 6.84, "HISS": 6.63, "r²SCAN": 5.7}, "barrier_on_the_curves_eV": {"HSE06": "over 2.5", "DD-r²SCAN": "over 2.5", "HISS": "over 2.5", "r²SCAN": "over 2.5"}, "Marcus's_barrier_eV": {"HSE06": "over 2.5", "DD-r²SCAN": "over 2.5", "HISS": "over 2.5", "r²SCAN": "over 2.5"}, "emitted_light_eV": {"HSE06": 4.53, "DD-r²SCAN": 5.31, "HISS": 5.09, "r²SCAN": 4.34}, "its_width_at_0_K_eV": {"HSE06": 0.75, "DD-r²SCAN": 0.76, "HISS": 0.77, "r²SCAN": 0.73}, "absorbed_light_that_frees_the_carrier_eV": {"HSE06": 7.28, "DD-r²SCAN": 8.3, "HISS": 8.1, "r²SCAN": 6.89}, "doubts_on_the_cross_section": "In HSE06 the capture releases over three times its relaxation energy, where one vibration gives far too little, and other routes usually take over. An attractive centre often captures much faster through its hydrogen-like states.", "direct_multiphonon_cross_section_at_300_K_cm²": {"HSE06": "under 1e-24", "DD-r²SCAN": "under 1e-24", "HISS": "under 1e-24", "r²SCAN": "under 1e-24"}, "in_HSE06": {"coupling_eV_per_u½Å": 0.011, "coupling_taken_at": "N_O–Zr_Al(0)", "Sommerfeld_factor_at_300_K": 10.0}}, "hole_capture": {"reaction": "N_O–Zr_Al(0) + h⁺ → N_O–Zr_Al(+1)", "centre": "neutral", "energy_released_eV": {"HSE06": 2.15, "DD-r²SCAN": 3.31, "HISS": 2.82, "r²SCAN": 1.45}, "barrier_rests_on_an_extended_curve_in": "r²SCAN", "barrier_on_the_curves_eV": {"r²SCAN": 0.02}, "Marcus's_barrier_eV": {"HSE06": 0.11, "DD-r²SCAN": 0.55, "HISS": 0.29, "r²SCAN": 0.01}, "emitted_light_eV": {"HSE06": 0.83, "DD-r²SCAN": 1.85, "HISS": 1.35, "r²SCAN": 0.26}, "its_width_at_0_K_eV": {"DD-r²SCAN": 0.73, "HISS": 0.74}, "absorbed_light_that_frees_the_carrier_eV": {"HSE06": 3.59, "DD-r²SCAN": 4.84, "HISS": 4.36, "r²SCAN": 2.81}, "doubts_on_the_cross_section": "With the coupling at N_O–Zr_Al(0) instead, HSE06 gives 1.8e-17 cm².", "direct_multiphonon_cross_section_at_300_K_cm²": {"HSE06": 2.5e-16, "DD-r²SCAN": 4.8e-20, "HISS": 8e-18, "r²SCAN": 3.1e-15}, "its_range_among_the_hybrids_in_decades": 3.7, "in_HSE06": {"coupling_eV_per_u½Å": 0.025, "coupling_taken_at": "N_O–Zr_Al(+1)", "Sommerfeld_factor_at_300_K": 1.0, "coefficient_at_300_K_cm³_per_s": 2e-09, "cross_section_cm²": {"150 K": 2.7e-16, "450 K": 2.9e-16}, "its_activation_energy_near_300_K_eV": 0.0}}, "agreement_between_methods": {"the_level_lies": {"in the gap's lower half": "HSE06, DD-r²SCAN, HISS and r²SCAN"}, "the_lower_barrier_on_the_curves_is": {"the hole's": "HSE06, DD-r²SCAN, HISS and r²SCAN"}, "the_electron's_capture_is": {"inverted": "HSE06, DD-r²SCAN, HISS and r²SCAN"}, "the_hole's_capture_is": {"inverted": "HSE06, DD-r²SCAN, HISS and r²SCAN"}, "range_of_λ_among_the_hybrids_as_percent_of_its_mean": 9}, "atoms_in_HSE06": {"orbital_that_takes_the_carrier": "By Löwdin's projections at x = 0.5 and one k-point, which can make like atoms differ, it has 69% on N1 (mostly p) and 6% on Zr1 (mostly d), and 1% on the half of the atoms that is furthest from the defect.", "bonds_and_near_distances_that_change_most_Å_from_+1_to_0": ["N1–Zr1 2.177 → 2.007", "Al3–N1 2.049 → 1.945", "O2–Zr1 1.974 → 2.073", "Al4–O6 2.017 → 1.932", "Al3–O5 1.980 → 2.059", "Al2–O7 1.906 → 1.983"], "columns": "atom | place at x = 0, in Å from the defect's middle | move to x = 1, in Å | moments at x = 0 and 1, in μB | Bader charges likewise", "nearest_atoms": ["N1 | -0.38 -0.68 0.76 | 0.02 0.07 -0.02 | 0.69 0.00 | -1.61 -2.18", "Zr1 | 0.38 0.68 -0.76 | -0.08 -0.07 0.05 | 0.05 0.00 | 2.67 2.63", "Al1 | -2.10 -0.71 1.59 | 0.07 0.02 -0.06 | 0.03 0.00 | 2.58 2.57", "Al2 | 0.34 -2.20 -0.16 | -0.01 0.06 0.08 | 0.03 0.00 | 2.57 2.57", "O1 | 1.18 -0.95 -1.54 | 0.02 0.00 -0.01 | 0.00 0.00 | -1.59 -1.60", "O2 | 1.34 2.23 -1.50 | 0.00 -0.02 0.01 | 0.01 0.00 | -1.58 -1.64", "O3 | -1.47 0.78 -1.48 | -0.03 0.04 -0.06 | 0.01 0.00 | -1.59 -1.61", "Al3 | 0.30 0.74 2.08 | 0.01 -0.08 -0.02 | 0.03 0.00 | 2.58 2.57", "O4 | 1.87 0.76 0.73 | 0.03 0.00 0.01 | 0.01 0.00 | -1.62 -1.65", "O5 | -0.45 2.00 0.74 | -0.01 0.04 -0.01 | 0.00 0.00 | -1.65 -1.65", "O6 | 1.23 -0.68 2.83 | 0.06 0.00 0.06 | 0.04 0.00 | -1.70 -1.73", "O7 | 1.06 -3.38 -1.48 | -0.01 0.01 0.02 | 0.00 0.00 | -1.72 -1.72", "Al4 | 2.72 -0.68 4.19 | 0.00 0.00 0.00 | 0.00 0.00 | 2.59 2.59"]}, "curves_in_HSE06": {"columns": "x | Q in u½Å | the cell's energy in eV above its own minimum, of N_O–Zr_Al(+1) | of N_O–Zr_Al(0). Brackets mark a point that the curve leaves out, as one charge's electrons are changing their state there or before it, and a dash one that wasn't obtained.", "points": ["-1.67 | -2.80 | 2.602 | 6.892", "-1.23 | -2.05 | 1.401 | 4.868", "-0.80 | -1.34 | 0.600 | 3.247", "-0.39 | -0.65 | 0.140 | 1.961", "0.00 | 0.00 | 0.000 | 1.041", "0.25 | 0.42 | 0.058 | 0.594", "0.50 | 0.84 | 0.233 | 0.268", "0.75 | 1.26 | 0.524 | 0.068", "1.00 | 1.67 | 0.929 | 0.000", "1.36 | 2.28 | 1.701 | 0.148", "1.72 | 2.88 | 2.657 | 0.612", "2.08 | 3.49 | (3.646) | 1.414", "2.45 | 4.10 | – | 2.617"]}, "host_crystal": {"primitive_cell_Å": ["-4.7596 0.0000 0.0000", "2.3798 -4.1219 0.0000", "-2.3798 1.3740 4.3321"], "supercell_matrix": [[-2, -3, -1], [0, 2, -1], [3, 0, -1]], "nearest_image_Å": 12.7, "means_over_directions_in_r²SCAN": {"optical_permittivity": 3.1, "static_permittivity": 10.1, "mean_longitudinal_optical_phonon_meV": 108}, "masses_of_one_band_and_valley_in_HSE06": {"electron": {"density_of_states": 0.38, "harmonic_mean": 0.38}, "hole": {"density_of_states": 2.1, "harmonic_mean": 0.9}}}, "notes_on_the_results": {"notes_with_values_in_HSE06_unless_they_name_another_method": ["This N_O–Zr_Al(0) lies 0.03 eV above the lowest that was found at that charge. The level between the two charges' lowest states is at 2.13 eV from the valence band's edge."]}, "run_times": ["HSE06 relaxation and search for lower electronic states in our DFT code, 3 runs (190 atoms): 22 to 27 s each on one H100.", "HSE06 in our DFT code: both charges' relaxations, the points of both curves, and the searches for lower electronic states (190 atoms): 237 s on one H100.", "HSE06 relaxation of the perfect supercell, and band edges in the primitive cell, in our DFT code (190 atoms): 22 s on one H200.", "HSE06 electron–phonon couplings with the band edges in our DFT code (190 atoms): 123 s on one H100.", "DD-r²SCAN in our DFT code: both charges' relaxations, the points of both curves, and the searches for lower electronic states (190 atoms): 201 s on one H100.", "DD-r²SCAN relaxation of the perfect supercell, and band edges in the primitive cell, in our DFT code (190 atoms): 14 s on one H200.", "HISS in our DFT code: both charges' relaxations, the points of both curves, and the searches for lower electronic states (190 atoms): 199 s on one H100.", "HISS relaxation of the perfect supercell, and band edges in the primitive cell, in our DFT code (190 atoms): 28 s on one H200.", "r²SCAN in our DFT code: both charges' relaxations, the points of both curves, and the searches for lower electronic states (190 atoms): 523 s on 32 vCPUs (Intel Xeon 6975P-C).", "r²SCAN relaxation of the perfect supercell, and band edges in the primitive cell, in our DFT code (190 atoms): 12 s on 32 vCPUs (AMD EPYC)."]}